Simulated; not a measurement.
{"fragment": "Mo(CH2CHCH2)Cp(CO)2", "formula": "MoC10H10O2", "covered_by": "CO*, 11 in the cell, or 6.6 a nm²", "abbreviations": {"Cp": "cyclopentadienyl, C5H5"}, "face": "Mo(321)", "about": "Part of a network of reactions for the thermal atomic layer deposition of Mo on itself. The slab was cut from the crystal at rev-vdW-DF2's lattice (a = 3.149 Å), and is 8.2 Å thick, with its lowest 45% of atoms held. It has narrow (110) terraces, between close-packed steps. In rev-vdW-DF2's tests of this slab with Cl, CO and an adatom, a finer k-mesh than the energies' moved an energy of adsorption by up to 0.02 eV (0.9%), a wider cell (where the site was the same) by 0.010 eV (0.5%), and more held layers by 0.007 eV (0.4%), where the percentages are of those energies' mean size.", "method": "Plane-wave PAW DFT in our DFT code. rev-vdW-DF2 made the structures and vibrations, from starts that learned potentials proposed, and r²SCAN+rVV10, optB88-vdW and RPBE are single points on those structures. optB88-vdW is close kin to rev-vdW-DF2, so their agreement shows little. RPBE has no dispersion, so it binds large fragments too weakly, to the slab and to each other. A star marks what is adsorbed. Energies are electronic, with no zero-point energy unless they say so. PET-MAD ran with D3 dispersion. The slab is Mo99, with its lowest 45 atoms held, in a cell of 1.67 nm² by 25 Å, with a dipole correction. Its k-mesh is 2×2 shifted for structures and 2×2 shifted for energies, which are extrapolated from a Gaussian smearing of 0.2 eV. Each energy had a search for lower electronic states. rev-vdW-DF2's also tested for a magnet, and the other methods have spin only where it found one. In a bond or a structure the slab's atoms are marked (s) and the layer's (l), and z is from the slab's highest atom under the layer alone. Atoms count as bonded within 1.22 times the sum of their covalent radii plus 0.1 Å, and hollows of different stacking aren't told apart. Wavenumbers are with the slab held still, so by the reduced mass the stretch of a bond to one of its atoms is too low, by up to about half where that atom is much the lighter. The layer is held still too, so the stretch of a heavy atom's bond to one of its light atoms can be several times too low. The layer's copies are spectators, and whatever the equation names is added to them. Every structure has that same count, which stay whole on the slab but are arranged anew, and its energy is taken against the layer alone, as its own search arranged it, which needn't be the lowest way. What is added can squeeze the spectators into the rest of a small cell, which can cost more than on a wide face at this coverage. Only a metal atom that is added, bare or in a complex, may bond to spectators, and not if one of its ligands is their like. Any other bond to one counts as another species, and so as another step. Whether such a layer would form, or last at a process's temperature, isn't tested here.", "the_layer_alone_in_rev-vdW-DF2": {"copies_by_their_bonds": {"C to 4 Mo; O to 1 Mo": 5, "C to 3 Mo; O to 2 Mo": 4, "C to 2 Mo; O to 1 Mo": 1, "C to 3 Mo; O to 1 Mo": 1}}, "known_errors": ["Against 9 binding energies of H, O and small molecules on Ru, Rh and Ir, derived from measurements, the mean absolute error was 0.33 eV (29% of the mean size) in rev-vdW-DF2, 0.49 (43%) in r²SCAN+rVV10, 0.33 (29%) in optB88-vdW and 0.29 (25%) in RPBE. In rev-vdW-DF2, all of them were too strong. RPBE's error is mostly that of NH₃ and two alkanes, which it binds too weakly or not at all. In rev-vdW-DF2, 7 differences between them of over 0.2 eV (0.61 on average) were 25% off, and 100% had the right sign. So rev-vdW-DF2 missed our pass mark (0.2 eV and 25%, with differences under 50% off and 85% right in sign). Trends between faces are barely tested. No measured case had a halogen, a precursor or a large ligand, or was on Mo or a compound.", "In all 26 whole reactions that were checked against tabulated enthalpies (of metal halides, carbonyls and RuO₄), all four methods put the way from the gaseous precursor to the film too far uphill, by a mean 1.6 to 1.9 eV a molecule (47% to 57% of the mean size). Their spread doesn't show this error, and how it's shared among the steps is unknown.", "That check is of clean faces. Among spectators only two values were checked, water's binding among O on Ru and CO's barrier to burning among O on Rh (with 0.44 of a layer, against the measured 0.5), and the mean absolute error was 0.18 eV (20% of the mean size) in rev-vdW-DF2, 0.33 (37%) in r²SCAN+rVV10, 0.18 (21%) in optB88-vdW and 0.27 (30%) in RPBE. These are too few for a pass.", "A lower arrangement may exist. A fragment that is no step's reactant has seldom had such a start.", "Of 161 random states and tops on covered faces, a search twice as long from another seed found one lower by over 0.1 eV for 29 (18%), by 1.12 eV at most, and only a higher one for 25. It found one for 1 of the 2 that had none.", "In 14 random cases with no spin in the narrower cells, VASP's r²SCAN+rVV10 gave the saddles' heights over their two ends within 0.008 eV of this program's on average (1.0% of their mean size), and 0.04 eV at worst."], "search": "The learned potential PET-MAD relaxed 56 starts, and then 48 changes to the lowest. The starts brought the free molecule down onto the layer or into a hole in it, or took its poses from the clean face, so a lower form may lie behind a barrier. One more had DFT's state on the clean face, held while the spectators settled. Some were set aside, as it broke up (4 starts). Another learned potential relaxed the lowest again. DFT relaxed 5 of the proposed structures.", "reaction": "Mo(CH2CHCH2)Cp(CO)2(g) → Mo(CH2CHCH2)Cp(CO)2*", "its_energy_eV": {"covered": {"rev-vdW-DF2": -3.73, "r²SCAN+rVV10": -3.79, "optB88-vdW": -3.54, "RPBE": -0.54, "range": "3.25 eV, 112% of their mean size (0.25 eV without RPBE)", "signs": "agree"}, "clean": {"rev-vdW-DF2": -5.69, "r²SCAN+rVV10": -6.36, "optB88-vdW": -5.18, "RPBE": -2.35}}, "rise_from_the_clean_face_eV": {"rev-vdW-DF2": 1.95, "r²SCAN+rVV10": 2.57, "optB88-vdW": 1.64, "RPBE": 1.81, "range": "0.93 eV, 47% of their mean size (0.93 eV without RPBE)", "signs": "agree"}, "in_rev-vdW-DF2": {"bonded": "Mo to 6 Mo; C to 3 Mo (×3); H to 1 Mo (×3); C to 1 Mo (×5); C to 2 Mo (×2); O to 1 Mo (×2)", "bonded_on_the_clean_face": "Mo to 6 Mo; C to 3 Mo (×3); H to 1 Mo (×3); C to 1 Mo (×6); C to 2 Mo; O to 1 Mo (×2)", "bonds_to_the_slab_Å": {"Mo1–Mo(s)": [2.5, 2.67, 2.85, 2.97, 3.03, 3.17], "C2–Mo(s)": [2.25, 2.27, 2.34], "H3–Mo(s)": [2.09], "H4–Mo(s)": [1.94], "C5–Mo(s)": [2.48], "C7–Mo(s)": [2.47], "H9–Mo(s)": [2.04], "C10–Mo(s)": [2.45, 2.68], "C12–Mo(s)": [2.39], "C14–Mo(s)": [2.33], "C16–Mo(s)": [2.28], "C18–Mo(s)": [2.38, 2.5], "C20–Mo(s)": [2.12, 2.26, 2.28], "O21–Mo(s)": [2.12], "C22–Mo(s)": [2.14, 2.17, 2.28], "O23–Mo(s)": [2.1]}, "own_bonds_Å": {"C2–H4": 1.23, "Mo1–C5": 2.5, "C2–C5": 1.47, "Mo1–C7": 2.23, "C5–C7": 1.45, "C7–H9": 1.15, "C10–C12": 1.43, "C12–C14": 1.42, "Mo1–C16": 2.68, "C14–C16": 1.45, "C10–C18": 1.44, "C16–C18": 1.45, "Mo1–C20": 2.18, "C20–O21": 1.31, "Mo1–C22": 2.23, "C22–O23": 1.3}, "bader_charge_e": -2.82, "bader_charges_e": {"Mo1": 0.78, "C2": -0.54, "C5": -0.16, "C7": -0.36, "C10": -0.17, "C12": -0.11, "C14": -0.14, "C16": -0.21, "C18": -0.23, "C20": -0.1, "O21": -1.05, "C22": -0.08, "O23": -1.04}, "work_function_eV": {"the_layer_alone": 5.54, "with_it": 5.32}, "wavenumbers_cm-1": "95 137 146 157 169 180 196 200 225 250 253 283 299 306 308 315 319 332 364 392 420 442 449 482 500 557 566 589 669 721 766 772 788 813 815 878 884 902 944 961 985 1021 1033 1058 1069 1087 1094 1151 1181 1189 1217 1231 1285 1321 1330 1369 1383 1387 1395 1563 2389 2573 2929 3009 3020 3084 3117 3130 3150", "to_the_nearest_spectators_Å": ["H6–O(l) 2.23", "H11–O(l) 2.36", "H11–O(l) 2.42"], "structure_Å": "Mo1 0.00 0.00 0.52; C2 -3.25 -1.24 0.33; H3 -4.27 -1.26 0.83; H4 -3.03 -2.44 0.23; C5 -2.25 -0.76 1.29; H6 -2.59 -0.11 2.10; C7 -1.11 -1.61 1.59; H8 -0.76 -1.54 2.63; H9 -1.41 -2.70 1.43; C10 3.89 -2.17 1.86; H11 4.96 -2.38 1.85; C12 2.90 -3.18 2.05; H13 3.10 -4.25 2.12; C14 1.64 -2.55 2.27; H15 0.75 -3.07 2.61; C16 1.83 -1.12 2.13; H17 1.17 -0.33 2.54; C18 3.24 -0.89 1.89; H19 3.72 0.09 2.01; C20 1.64 1.40 0.17; O21 2.26 2.23 0.96; C22 -1.27 1.81 0.74; O23 -1.68 2.52 1.75; Mo(s) 1.99 0.39 -1.65; Mo(s) -0.35 -0.99 -1.75; Mo(s) -0.14 2.17 -1.04; Mo(s) -2.47 0.59 -0.77; Mo(s) -0.22 -3.08 -0.18; Mo(s) 2.22 -2.02 0.07; Mo(s) -2.76 -2.32 -1.69; Mo(s) -4.92 -0.63 -1.05; Mo(s) 4.47 -0.65 -0.27; Mo(s) 2.27 3.30 -0.86; Mo(s) -2.40 3.54 0.06; O(l) -4.45 0.96 2.73; O(l) 6.91 -3.29 0.88; O(l) 6.84 -1.00 2.48"}, "doubts": ["Some of these results are doubtful; see the notes after them."], "notes_on_the_results": {"doubts": ["Mo(CH2CHCH2)Cp(CO)2* has a ring that lies on the surface, and holds its Mo by only one carbon, so it's well on the way to splitting.", "Mo(CH2CHCH2)Cp(CO)2* on the clean face has a ring that lies on the slab, and holds its Mo by only one carbon, so it's well on the way to splitting.", "In rev-vdW-DF2 1 of 5 starts of Mo(CH2CHCH2)Cp(CO)2* on the clean face didn't stay as they were. The lowest of those became MoCp(CO)2* + CH2CHCH2*, 0.60 eV above the given state, which may be short-lived."]}, "run_times": ["a search for a fragment's layers with the learned potential PET-MAD (161 atoms): 7,889 s on 16 vCPUs (Intel Xeon).", "anneals by molecular dynamics, and relaxations with a learned potential, and not DFT (121 atoms): 131 s on one shared H100.", "relaxations with a learned potential, and not DFT, 2 runs (121 to 144 atoms): 1 to 2 s each on one shared H100.", "rev-vdW-DF2 relaxation of a slab in our DFT code, 9 runs (121 to 144 atoms): 196 to 1,704 s each on 16 vCPUs (AMD EPYC, Intel Xeon).", "rev-vdW-DF2 single point on a slab in our DFT code, with a search for lower electronic states, 6 runs (121 to 144 atoms): 63 to 1,589 s each on 16 vCPUs (AMD EPYC, Intel Xeon).", "a search for a fragment's poses with the learned potential PET-MAD (122 atoms): 4,320 s on 16 vCPUs (Intel Xeon).", "a search for a fragment's poses among spectators with the learned potential PET-MAD (144 atoms): 1,419 s on 16 vCPUs (AMD EPYC).", "a search for spectators' places around a held fragment with the learned potential PET-MAD (144 atoms): 246 s on 16 vCPUs (Intel Xeon).", "r²SCAN+rVV10 single point on a slab in our DFT code, with a search for lower electronic states, 4 runs (121 to 144 atoms): 265 to 388 s each on 16 vCPUs (AMD EPYC, Intel Xeon).", "optB88-vdW single point on a slab in our DFT code, with a search for lower electronic states, 4 runs (121 to 144 atoms): 76 to 170 s each on 16 vCPUs (AMD EPYC, Intel Xeon).", "RPBE single point on a slab in our DFT code, with a search for lower electronic states, 4 runs (121 to 144 atoms): 57 to 207 s each on 16 vCPUs (AMD EPYC, Intel Xeon).", "rev-vdW-DF2 force constants of an adsorbate by finite differences in our DFT code, 4 runs (144 atoms): 1,132 to 4,534 s each on 16 vCPUs (AMD EPYC, Intel Xeon).", "rev-vdW-DF2 relaxation with a molecule's height held in our DFT code, with the learned potential PET-MAD choosing the steps (144 atoms): 669 s on 16 vCPUs (AMD EPYC)."]}